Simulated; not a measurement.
{"formula": "YFeGe2", "space_group": "P2_1/m", "property": "magnetic moments under pressure", "method": {"name": "r²SCAN, from cells of slightly less and more volume with the shape and atoms relaxed, at 0 K", "program": "dft", "known_error": "In our tests of r²SCAN on three strongly magnetic metals, the net moment's fall with pressure was within 12% of the measured one in two of them, but three times too small in YFe₂, and in 29 crystals whose d ln m/d ln V was 1 or more, another meta-GGA found no magnetic order in half, and typically differed by a factor of two in the rest."}, "notes": ["The remaining notes are on the crystal's structure and ground state.", "r²SCAN puts the magnetic metals Cr, Fe and Co too low in energy beside many of their compounds, so one that has been made can seem unstable, most of all where that element is among its competing phases.", "r²SCAN can give a metal moments that are too large, or that the real one lacks, and can choose the wrong order."], "caution": "The crystal's structure or ground state is in some doubt; see the notes after the results.", "structure": {"cell": {"a": 4.321, "b": 4.195, "c": 8.294, "beta": 103.54}, "sites": [["Y", "2e", 0.1368, 0.25, 0.2147], ["Fe", "2e", 0.369, 0.25, 0.6228], ["Ge", "2e", 0.4227, 0.25, 0.9056], ["Ge", "2e", 0.799, 0.25, 0.4996]], "relaxed_in": "r²SCAN", "starting_structure": "a calculated one from the Materials Project"}, "values": {"log_moment_slope_with_log_volume": 1.89, "hydrostatic_bulk_modulus_GPa": 92.4}, "ground_state": {"method": "r²SCAN", "program": "dft", "energy_above_hull_meV_per_atom": 81, "magnetic_order": "antiferromagnetic"}, "notes_on_the_results": {"notes": ["With 2% less and more volume (steps of 0.02 in ln V), and the shape and atoms relaxed, in the same magnetic order, the pressure changes by +1.94 and −1.76 GPa, which is a bulk modulus of 92.4 GPa. Each 1% of volume changes a by 0.33%, b by 0.32% and c by 0.31%, and the angles too.", "The integral of the spin density's size, which is 0.56 μB per atom, changes by −3.79% when squeezed and by +3.79% when stretched, so d ln m/d ln V is 1.89.", "The remaining notes are on the crystal's structure and ground state.", "The crystal's relaxation began in space group Cmcm with 8 atoms in the primitive cell, and didn't keep that symmetry.", "Against the structure on which the magnetic orders were first compared, the lowest one's relaxation strains the crystal by up to 3.0% and shifts atoms by up to 0.25 Å."]}, "run_times": {"this_property": ["r²SCAN relaxation in a fixed cell, 9 runs (16 atoms, 300 k-points, spin-polarised): from 34 s (2 steps) to 2.2 min (5 steps) on 16 vCPUs, summing to 8.6 min."]}}